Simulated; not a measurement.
{"formula": "Ce2Ni2Zn", "space_group": "Immm", "property": "altermagnetism and spin splitting", "method": {"name": "r²SCAN", "program": "dft", "known_error": "Its classing of a given order agreed with a second analysis for all 137 antiferromagnets in our tests, so it is as sure as the calculated order and structure."}, "notes": ["The remaining notes are on the crystal's structure and ground state.", "r²SCAN leaves the 4f electron of trivalent Ce at the Fermi level, which can make an insulator a metal. A partly filled 4f shell has several states in r²SCAN, and a calculation can end in one that is up to 0.1 eV per atom above the lowest.", "r²SCAN can give a metal moments that are too large, or that the real one lacks, and can choose the wrong order."], "values": {"is_altermagnet": false, "largest_spin_moment_within_a_sphere_μB": 0.63}, "structure": {"cell": {"a": 4.4, "b": 5.407, "c": 7.844}, "sites": [["Ce", "4i", 0, 0, 0.2994], ["Ni", "4g", 0, 0.2586, 0], ["Zn", "2b", 0, 0.5, 0.5]], "relaxed_in": "r²SCAN", "starting_structure": "a calculated one from the Materials Project"}, "ground_state": {"method": "r²SCAN", "program": "dft", "energy_above_hull_meV_per_atom": 71, "magnetic_order": "antiferromagnetic"}, "notes_on_the_results": {"notes": ["In the calculated order, spins are parallel out to 3.15 Å, and opposed in half of the Ce–Ce pairs at 3.57 Å and in all at 4.40 Å. The real crystal's pattern can be another.", "It isn't an altermagnet, since a translation takes one spin's atoms to the other's, which makes the two spins' bands the same at every k-point. None of the orders that were searched is one."]}}